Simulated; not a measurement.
{"material": "amorphous SiO₂/largely crystalline HfO₂ with an oxide layer of 75% Gd and 25% In", "family": "dipole layers between amorphous silica and largely crystalline hafnia", "design": {"dopant": "Gd", "codopant": "In", "share": 25}, "added_cations_1e14_per_cm2": {"Gd": 5.44, "In": 1.81}, "method": "Learned potentials made this structure. NEP89 quenched the two films, and PET-MAD relaxed them, and then, with every mass set to 25 u, melted the middle of the stack at 5000 K, held it at 3200 K for 4.5 ps, cooled it to 1400 K in 9 ps and then to 100 K, and relaxed it. r²SCAN in VASP at 420 eV (PAW, Γ point, dipole correction) then relaxed it for up to 12 steps, towards 0.12 eV/Å. Atoms tagged 0 stayed where the potentials put them, and those tagged 2 moved as one body. A threshold shift is the vacuum step of a blank, which is the same stack with a layer of HfO₂, less this stack's. The learned potential is poor for open 4f shells, so it melted Y in place of Gd, and only the DFT relaxation tells the two apart. There Gd is trivalent, with its 4f electrons held in the core, so their levels are left out of the gap. Our DFT code has no PAW file of Eu, Gd or Yb with 4f in the core, so VASP calculated these cells. The undoped ones are our DFT code's.", "check_against_measurements": "This method missed its check: for six elements, differences between mean shifts were 0.32 V off, where 0.25 was allowed and predicting no change gives 0.44. That supports a large change's direction, and not its size. The other quantities are unchecked. Measured with Gd alone, in other stacks: about −0.35 V from a cap of unknown dose, though +0.11 V without the gate's silicon overlayer (Caraveo-Frescas et al., Applied Physics Letters, 2012). No measured shift was compared for In.", "limits": "There is no silicon channel, gate metal or fixed charge, and the layer was put at the interface by hand. The potentials have no explicit long-range electrostatics. PET-MAD's energies favour large dipoles more than r²SCAN's do, so it probably exaggerates differences between layers. The slab's free faces can set its gap. The melt's height is fixed by an assumed volume for each oxide, which the added thickness mostly repeats.", "note": "This is one small glass. Its step scatters from glass to glass by 0.6 to 1.2 V, depending on the layer, so only the mean of many is a prediction. A state's shares are of its weight inside VASP's PAW spheres, and another division would give other shares.", "zero_of_the_shifts": "The blank only adds HfO₂ to HfO₂, which should shift nothing, yet its vacuum step lies 0.26 ± 0.05 V from that of the stack with no layer, for an unknown cause. So the zero of these shifts is unsure by about that much, and those from the blank were mostly more negative than the measured ones.", "threshold_shift_of_all_cells_V": {"mean": -0.324, "standard_error": 0.075, "cells": 127, "mean_from_the_stack_with_no_layer": -0.064}, "r2SCAN": {"vacuum_step_hafnia_less_silica_eV": -1.105, "slab_gap_eV": 4.035, "highest_filled_state_shares": {"O": 0.95, "Si": 0.0, "Hf": 0.05, "Gd": 0.0, "In": 0.0}, "lowest_empty_state_shares": {"O": 0.35, "Si": 0.0, "Hf": 0.3, "Gd": 0.02, "In": 0.33}, "threshold_shift_V": -0.518, "largest_force_left_eV_per_angstrom": 0.368, "dopants": {"Gd": {"effective_coordination_number": 5.25, "oxygen_bond_angstrom": 2.282, "share_of_its_oxygens_on_Si": 0.52, "share_of_its_oxygens_on_Hf": 0.48}, "In": {"effective_coordination_number": 4.92, "oxygen_bond_angstrom": 2.123, "share_of_its_oxygens_on_Si": 0.0, "share_of_its_oxygens_on_Hf": 1.0}}, "Si_O_Si_bridges": 40, "oxygens_on_one_Si": 17, "O_O_bonds": 0}, "structure_from_the_learned_potentials": {"cell_angstrom": [10.5, 10.5, 29.0], "elements": "O Si O Si O O O Si Si Si Si O O O O O O O Si O O O O O O O O Si Si O O O Si Si Si Si O O O O O Si O Si Si O O Si O O O Si Si Si O O Si O O O O O O O O O O Si Si O O Si O O O O Hf O Hf O Hf O O O O O O O Hf O O O O Hf O Hf Hf Hf Hf Hf O O O O O O O O Hf Hf O O O O O O O O Hf Hf O O Hf O Hf O O Hf O Hf O Hf O O Hf O Hf O Hf Hf O Hf O O Gd Gd O O O O In Gd O In O O O O O O Gd O Gd Gd", "tags": "11100011011101111000110011011101001011001111000111100000000100000100000112211211111112122112122122112222121111211122211212222222211211212212112211111111111111111111", "positions_angstrom": [[8.123, 7.602, 14.575], [9.808, 0.602, 13.086], [6.112, 2.735, 9.466], [8.991, 2.382, 6.309], [5.299, 9.043, 7.208], [9.316, 6.219, 5.223], [9.123, 9.864, 13.894], [7.684, 9.136, 14.297], [4.609, 7.704, 7.791], [1.816, 4.777, 11.244], [7.711, 2.131, 11.625], [1.838, 10.074, 10.047], [9.418, 9.768, 7.57], [5.504, 0.593, 17.508], [6.896, 5.662, 9.533], [3.684, 8.329, 12.511], [4.35, 5.033, 9.555], [3.86, 3.095, 8.096], [1.38, 1.75, 6.668], [6.755, 5.609, 5.215], [2.732, 3.908, 12.257], [4.862, 7.552, 9.405], [10.026, 8.776, 5.222], [5.055, 3.831, 5.956], [8.646, 6.055, 12.418], [8.167, 1.407, 10.235], [8.08, 2.36, 7.662], [2.374, 7.399, 12.426], [9.188, 4.91, 11.427], [0.271, 4.53, 11.836], [10.437, 7.407, 7.42], [6.164, 1.81, 12.075], [5.292, 5.45, 5.889], [2.692, 6.386, 6.24], [2.645, 0.834, 9.407], [8.342, 5.941, 8.848], [6.62, 8.981, 13.042], [9.441, 5.39, 9.876], [0.071, 2.704, 6.581], [8.96, 0.892, 5.604], [1.967, 4.191, 9.721], [0.652, 9.438, 10.914], [8.091, 3.721, 11.505], [9.965, 8.411, 16.833], [9.948, 10.167, 6.072], [8.339, 5.241, 7.408], [8.464, 3.611, 5.39], [7.234, 1.745, 8.918], [4.256, 0.488, 14.46], [0.842, 9.406, 16.444], [2.289, 6.329, 11.154], [4.161, 2.634, 6.574], [5.199, 0.071, 7.723], [8.218, 5.172, 5.789], [0.951, 0.298, 6.069], [2.693, 2.35, 5.902], [10.4, 7.28, 5.79], [2.547, 5.174, 7.333], [3.906, 0.121, 8.701], [10.226, 8.636, 9.867], [8.208, 7.57, 8.689], [5.4, 6.366, 7.256], [3.919, 6.022, 5.205], [6.625, 0.3, 8.43], [1.715, 1.569, 8.231], [10.381, 0.136, 11.665], [4.995, 1.237, 6.597], [9.597, 8.398, 8.42], [3.162, 4.442, 8.66], [3.12, 7.67, 7.134], [1.366, 6.71, 5.388], [5.454, 6.151, 10.037], [2.761, 0.714, 19.32], [1.958, 9.788, 23.79], [1.959, 6.29, 23.795], [5.548, 6.232, 20.012], [4.574, 4.45, 19.478], [1.956, 2.788, 23.791], [9.404, 4.517, 19.639], [2.674, 4.957, 19.316], [9.403, 1.15, 19.728], [0.277, 6.322, 20.088], [8.382, 2.792, 19.452], [9.068, 9.821, 16.626], [0.263, 4.57, 18.068], [4.363, 4.541, 21.781], [5.442, 5.896, 11.609], [9.613, 4.546, 21.78], [3.109, 8.039, 23.366], [0.345, 2.836, 20.152], [0.312, 9.764, 20.141], [9.616, 8.038, 21.781], [0.268, 8.093, 18.306], [3.105, 1.039, 23.363], [6.884, 1.041, 21.978], [7.032, 6.344, 18.247], [0.523, 9.788, 22.261], [5.774, 6.29, 22.265], [9.361, 8.1, 19.741], [1.563, 6.28, 18.288], [9.61, 1.045, 21.778], [1.638, 4.541, 21.976], [9.649, 9.792, 23.729], [9.647, 2.793, 23.731], [2.733, 8.073, 18.713], [9.651, 6.29, 23.737], [5.519, 2.835, 20.14], [5.917, 8.074, 17.888], [0.071, 0.858, 16.103], [4.214, 4.813, 16.145], [6.888, 4.542, 21.975], [6.822, 9.774, 15.492], [8.22, 6.304, 19.873], [1.854, 6.531, 13.68], [4.359, 1.04, 21.781], [7.21, 6.29, 23.794], [4.4, 9.791, 23.739], [2.362, 0.769, 16.794], [4.086, 1.385, 16.161], [8.355, 1.041, 23.363], [0.21, 0.998, 18.187], [4.4, 6.288, 23.734], [8.359, 8.039, 23.365], [1.643, 8.04, 21.975], [3.106, 4.538, 23.365], [7.207, 2.792, 23.792], [6.89, 8.039, 21.977], [5.77, 2.791, 22.265], [7.209, 9.789, 23.791], [7.069, 9.68, 17.47], [8.297, 9.966, 19.274], [5.771, 9.789, 22.266], [3.575, 3.155, 15.157], [5.61, 9.77, 20.131], [0.52, 2.791, 22.262], [8.424, 7.831, 17.74], [8.357, 4.541, 23.364], [1.634, 1.04, 21.974], [9.615, 3.905, 16.394], [0.522, 6.291, 22.265], [3.942, 3.061, 17.818], [1.64, 9.853, 18.414], [4.365, 8.046, 21.784], [4.397, 2.79, 23.733], [1.53, 3.416, 14.11], [10.193, 6.698, 14.002], [10.323, 7.016, 16.111], [0.917, 2.836, 16.252], [2.578, 5.742, 16.657], [8.958, 2.081, 16.19], [4.776, 1.041, 19.512], [1.792, 2.728, 18.378], [8.261, 4.879, 17.618], [4.572, 8.094, 19.591], [8.661, 1.683, 12.848], [0.463, 1.267, 14.043], [1.065, 8.408, 12.104], [5.346, 5.687, 14.847], [10.165, 4.57, 14.623], [3.284, 1.626, 10.662], [4.826, 10.188, 12.656], [5.438, 5.153, 17.737], [6.487, 6.634, 13.328], [4.733, 3.154, 11.053]]}, "structure_after_r2SCAN": {"cell_angstrom": [10.5, 10.5, 29.0], "elements": "O Si O Si O O O Si Si Si Si O O O O O O O Si O O O O O O O O Si Si O O O Si Si Si Si O O O O O Si O Si Si O O Si O O O Si Si Si O O Si O O O O O O O O O O Si Si O O Si O O O O Hf O Hf O Hf O O O O O O O Hf O O O O Hf O Hf Hf Hf Hf Hf O O O O O O O O Hf Hf O O O O O O O O Hf Hf O O Hf O Hf O O Hf O Hf O Hf O O Hf O Hf O Hf Hf O Hf O O Gd Gd O O O O In Gd O In O O O O O O Gd O Gd Gd", "tags": "11100011011101111000110011011101001011001111000111100000000100000100000112211211111112122112122122112222121111211122211212222222211211212212112211111111111111111111", "positions_angstrom": [[8.162, 7.614, 14.643], [9.934, 0.552, 13.14], [6.138, 2.751, 9.451], [8.991, 2.382, 6.309], [5.299, 9.043, 7.208], [9.316, 6.219, 5.223], [9.317, 9.643, 13.731], [7.86, 9.175, 14.368], [4.609, 7.704, 7.791], [1.913, 4.907, 11.28], [7.85, 2.129, 11.668], [1.891, 10.102, 10.034], [9.418, 9.768, 7.57], [6.248, 1.133, 17.501], [6.91, 5.666, 9.558], [3.824, 8.515, 12.351], [4.382, 5.055, 9.481], [3.86, 3.095, 8.096], [1.38, 1.75, 6.668], [6.755, 5.609, 5.215], [2.88, 4.164, 12.35], [4.882, 7.567, 9.402], [10.026, 8.776, 5.222], [5.055, 3.831, 5.956], [8.671, 6.141, 12.361], [8.193, 1.407, 10.243], [8.08, 2.36, 7.662], [2.542, 7.569, 12.293], [9.3, 4.99, 11.426], [0.381, 4.796, 11.843], [10.437, 7.407, 7.42], [6.269, 1.916, 12.072], [5.292, 5.45, 5.889], [2.692, 6.386, 6.24], [2.676, 0.878, 9.408], [8.342, 5.941, 8.848], [6.711, 9.142, 13.177], [9.47, 5.409, 9.849], [0.071, 2.704, 6.581], [8.96, 0.892, 5.604], [2.027, 4.221, 9.792], [0.685, 9.512, 10.878], [8.347, 3.685, 11.568], [10.638, 9.024, 16.785], [9.948, 10.167, 6.072], [8.339, 5.241, 7.408], [8.464, 3.611, 5.39], [7.251, 1.744, 8.925], [4.722, 0.7, 14.514], [1.517, 10.014, 16.503], [2.411, 6.456, 11.082], [4.161, 2.634, 6.574], [5.199, 0.071, 7.723], [8.218, 5.172, 5.789], [0.951, 0.298, 6.069], [2.693, 2.35, 5.902], [10.4, 7.28, 5.79], [2.547, 5.174, 7.333], [3.906, 0.121, 8.701], [10.233, 8.691, 9.865], [8.208, 7.57, 8.689], [5.4, 6.366, 7.256], [3.919, 6.022, 5.205], [6.625, 0.3, 8.43], [1.715, 1.569, 8.231], [10.482, 0.221, 11.654], [4.995, 1.237, 6.597], [9.597, 8.398, 8.42], [3.162, 4.442, 8.66], [3.12, 7.67, 7.134], [1.366, 6.71, 5.388], [5.454, 6.157, 10.019], [3.55, 1.141, 19.348], [2.796, 10.373, 23.819], [2.796, 6.875, 23.823], [6.371, 6.825, 20.094], [5.403, 5.029, 19.612], [2.794, 3.373, 23.819], [10.184, 5.111, 19.708], [3.528, 5.577, 19.355], [10.19, 1.733, 19.779], [1.139, 6.874, 20.126], [9.186, 3.377, 19.563], [9.709, 10.421, 16.618], [0.999, 5.133, 18.12], [5.201, 5.126, 21.809], [5.416, 5.862, 11.587], [10.45, 5.131, 21.808], [3.946, 8.624, 23.394], [1.159, 3.402, 20.19], [1.123, 10.264, 20.151], [10.454, 8.623, 21.81], [0.978, 8.531, 18.219], [3.943, 1.624, 23.392], [7.721, 1.626, 22.006], [7.795, 6.956, 18.368], [1.36, 10.373, 22.29], [6.611, 6.875, 22.294], [10.165, 8.71, 19.753], [2.339, 6.788, 18.398], [10.447, 1.63, 21.807], [2.476, 5.126, 22.005], [10.487, 10.377, 23.758], [10.485, 3.378, 23.759], [3.487, 8.571, 18.673], [10.488, 6.875, 23.765], [6.373, 3.412, 20.202], [6.642, 8.634, 17.993], [0.7, 1.418, 16.102], [4.927, 5.152, 16.437], [7.725, 5.126, 22.003], [7.352, 10.035, 15.604], [9.056, 6.93, 19.952], [2.146, 6.758, 13.641], [5.197, 1.625, 21.809], [8.048, 6.875, 23.822], [5.238, 10.376, 23.767], [3.079, 1.324, 16.868], [4.787, 1.737, 16.108], [9.192, 1.626, 23.391], [0.957, 1.527, 18.241], [5.238, 6.873, 23.762], [9.197, 8.624, 23.393], [2.48, 8.624, 22.003], [3.943, 5.123, 23.393], [8.044, 3.377, 23.82], [7.728, 8.624, 22.005], [6.607, 3.376, 22.293], [8.046, 10.374, 23.82], [7.786, 10.223, 17.528], [9.107, 10.532, 19.338], [6.608, 10.374, 22.294], [4.346, 3.538, 15.345], [6.406, 10.384, 20.158], [1.358, 3.376, 22.29], [9.132, 8.435, 17.793], [9.195, 5.126, 23.393], [2.472, 1.624, 22.002], [10.222, 4.405, 16.524], [1.36, 6.876, 22.293], [4.745, 3.588, 18.033], [2.37, 10.38, 18.415], [5.202, 8.631, 21.812], [5.234, 3.375, 23.762], [2.367, 4.716, 14.51], [10.277, 7.138, 13.837], [10.757, 7.816, 15.784], [1.531, 3.37, 16.23], [3.135, 5.963, 16.621], [9.567, 2.6, 16.394], [5.532, 1.662, 19.507], [2.532, 3.238, 18.36], [9.0, 5.451, 17.798], [5.3, 8.715, 19.647], [8.668, 1.518, 12.921], [0.538, 1.148, 14.129], [1.125, 8.459, 12.063], [5.647, 5.946, 14.868], [10.614, 5.145, 14.776], [3.332, 1.711, 10.633], [4.992, 10.4, 12.621], [6.233, 5.729, 17.848], [6.591, 6.794, 13.204], [4.806, 3.268, 11.077]]}, "run_times": ["melt and quench of 2 cells with the learned potential PET-MAD, 64 runs (164 atoms): 2,525 to 8,018 s each on 4 vCPUs (AMD EPYC, Intel Xeon).", "r²SCAN relaxation in VASP, 128 runs (164 atoms): 1,011 to 12,956 s each on 16 vCPUs (AMD EPYC, Intel Xeon).", "HSE06 single point in VASP, 4 runs (164 atoms): 1,352 to 2,880 s each on 16 vCPUs (AMD EPYC)."]}